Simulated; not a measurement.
{"formula": "BiMn2O5", "space_group": "Pbam", "property": "phonon spectrum", "method": {"name": "harmonic phonons by finite displacements in r²SCAN+U", "program": "The DFT code for the forces and phonopy 4.13 for the interpolation, with our own scripts for the force constants and sums", "known_error": "In our tests of r²SCAN on magnetic insulators, mostly with a U, the highest optical frequency at Γ, without any longitudinal shift, was typically 1% from the measured one and at worst 35% (17 crystals), and the entropy, which lacks the spins' part, up to 22% too low (4)."}, "notes": ["The force constants are from frozen waves at 8 distinct wavevectors, on a superlattice that is at least 11 Å across.", "Its magnetic state has less symmetry than its space group, as has any distortion that comes with it, which can split modes, and where it makes two kinds of one named point, the softer is listed.", "The LO–TO splitting is from Born charges and ε∞ found by perturbation theory with PBEsol+U, on the crystal as relaxed in PBEsol+U, with a U of 3.9 eV on Mn, so the longitudinal modes and the highest frequency are less sure than the rest.", "The sums over the modes are given whether or not the crystal survives to each temperature, and leave out anharmonicity, thermal expansion and the spins' part.", "An instability between the calculated wavevectors could be missed, as could a weak one to a uniform strain.", "The Debye temperature is that of a Debye spectrum with the same mean frequency, and can lie far from the usual one, which rests on the sound waves.", "The dispersion's lines are in the reciprocal axes of the conventional cell, and run from Γ up to the wave that doubles the primitive cell. A point with * is interpolated, which is least sure for the lowest branches, and can make a real mode imaginary. At ζ = 0 the longitudinal modes have their shift for that direction. Only the lowest and the highest modes are listed, and … stands for the rest.", "Wavevectors q are in the reciprocal axes of the conventional cell.", "The vibrations are calculated without spin–orbit coupling, which can shift them with such heavy atoms.", "The remaining notes are on the crystal's structure and ground state.", "In our tests on oxides, the gap in r²SCAN with a U missed measured ones by 0.5 eV on average, and was about as often too wide as too narrow.", "r²SCAN+U can choose the wrong magnetic order, or give one to a crystal that really has none."], "caution": "The crystal's structure or ground state is in some doubt; see the notes after the results.", "values": {"has_imaginary_modes": false, "highest_frequency_cm-1": 683, "optical_frequencies_at_gamma_cm-1": [67, 78, 79, 79, 86, 95, 95, 97, 120, 126, 130, 133, 134, 136, 142, 148, 189, 193, 202, 203, 207, 207, 211, 216, 217, 230, 234, 236, 238, 246, 254, 254, 274, 280, 295, 297, 307, 314, 315, 328, 330, 332, 337, 356, 367, 368, 383, 389, 396, 399, 412, 417, 421, 422, 433, 438, 439, 450, 454, 459, 463, 478, 479, 482, 486, 491, 494, 495, 499, 504, 509, 509, 516, 519, 528, 542, 543, 548, 548, 565, 571, 589, 590, 597, 601, 603, 606, 612, 619, 636, 649, 651, 668], "frequencies_at_zone_boundary_cm-1": {"q = (0, 1/2, 0)": [51, 51, 61, 61, 83, 83, 85, 85, 101, 101, 107, 107, 126, 126, 130, 130, 163, 163, 166, 166, 175, 175, 191, 191, 201, 201, 229, 229, 233, 233, 244, 244, 251, 251, 284, 284, 290, 290, 301, 301, 308, 308, 319, 319, 338, 338, 361, 361, 399, 399, 399, 399, 412, 412, 414, 414, 426, 426, 430, 430, 459, 459, 461, 461, 472, 472, 486, 486, 498, 498, 499, 499, 512, 512, 520, 520, 538, 538, 541, 541, 552, 552, 572, 572, 589, 589, 602, 602, 612, 612, 628, 628, 643, 643, 682, 682], "q = (0, 0, 1/2)": [57, 64, 76, 78, 82, 84, 90, 96, 106, 109, 111, 116, 120, 123, 139, 146, 169, 170, 172, 194, 195, 199, 202, 204, 207, 208, 209, 219, 237, 240, 240, 246, 249, 260, 273, 280, 290, 291, 297, 301, 303, 307, 307, 331, 335, 340, 348, 351, 363, 364, 377, 397, 404, 412, 422, 432, 447, 448, 449, 454, 459, 463, 468, 470, 476, 476, 477, 479, 495, 502, 502, 508, 514, 516, 522, 529, 533, 544, 555, 557, 558, 561, 568, 569, 580, 586, 591, 592, 606, 613, 623, 634, 638, 642, 648, 682], "q = (1/2, 0, 0)": [62, 62, 63, 63, 73, 74, 87, 88, 101, 101, 115, 116, 120, 120, 130, 130, 162, 163, 176, 177, 182, 182, 194, 195, 207, 208, 223, 223, 237, 238, 242, 243, 246, 247, 263, 265, 294, 294, 301, 302, 325, 325, 330, 332, 334, 334, 362, 363, 374, 375, 399, 399, 412, 414, 418, 420, 427, 433, 434, 436, 447, 447, 455, 461, 476, 481, 485, 487, 495, 499, 504, 505, 507, 508, 510, 512, 526, 528, 539, 543, 552, 555, 564, 568, 597, 597, 603, 604, 608, 610, 619, 623, 638, 646, 657, 663], "q = (1/2, 1/2, 0)": [66, 66, 71, 71, 74, 74, 79, 79, 109, 109, 113, 113, 128, 128, 146, 146, 155, 155, 171, 171, 186, 186, 189, 189, 204, 204, 207, 207, 236, 236, 241, 241, 248, 248, 296, 296, 298, 298, 298, 298, 305, 305, 316, 316, 331, 331, 369, 369, 394, 394, 400, 400, 410, 410, 419, 419, 431, 431, 440, 440, 446, 446, 452, 452, 477, 477, 483, 483, 498, 498, 504, 504, 510, 510, 527, 527, 540, 540, 545, 545, 548, 548, 565, 565, 586, 586, 610, 610, 612, 612, 618, 618, 643, 643, 664, 664], "q = (0, 1/2, 1/2)": [66, 66, 79, 79, 85, 85, 95, 95, 97, 97, 108, 108, 138, 138, 164, 164, 167, 167, 170, 170, 177, 177, 183, 183, 214, 214, 220, 220, 225, 225, 245, 245, 282, 282, 292, 292, 296, 296, 296, 296, 303, 303, 314, 314, 320, 320, 340, 340, 366, 366, 417, 417, 422, 422, 427, 427, 436, 436, 448, 448, 456, 456, 466, 466, 477, 477, 479, 479, 493, 493, 507, 507, 515, 515, 522, 522, 550, 550, 559, 559, 562, 562, 564, 564, 568, 568, 602, 602, 607, 607, 627, 627, 649, 649, 657, 657], "q = (1/2, 0, 1/2)": [72, 72, 76, 77, 85, 85, 90, 90, 92, 92, 112, 113, 123, 123, 145, 145, 169, 169, 173, 173, 196, 197, 207, 209, 211, 211, 219, 219, 236, 236, 239, 240, 259, 261, 274, 274, 293, 294, 305, 306, 306, 306, 326, 327, 332, 332, 343, 343, 367, 367, 382, 383, 405, 405, 425, 425, 451, 456, 457, 458, 458, 460, 466, 467, 469, 470, 473, 479, 499, 502, 508, 508, 512, 514, 523, 524, 534, 534, 555, 555, 556, 558, 576, 576, 576, 579, 602, 604, 604, 604, 626, 633, 643, 649, 650, 651], "q = (1/2, 1/2, 1/2)": [73, 73, 74, 74, 82, 82, 90, 90, 101, 101, 102, 102, 137, 137, 155, 155, 163, 163, 175, 175, 185, 185, 191, 191, 199, 199, 221, 221, 234, 234, 238, 238, 286, 286, 289, 289, 294, 294, 308, 308, 310, 310, 315, 315, 322, 322, 332, 332, 364, 364, 416, 416, 425, 425, 427, 427, 430, 430, 455, 455, 455, 455, 462, 462, 468, 468, 473, 473, 498, 498, 503, 503, 519, 519, 532, 532, 551, 551, 553, 553, 556, 556, 565, 565, 575, 575, 611, 611, 612, 612, 627, 627, 642, 642, 645, 645]}, "dispersion_cm-1": {"(ζ, 0, 0)": {"ζ = 0": [0, 0, 0, 67, 78, 79, 86, 91, 95, 95, 97, 120, 130, 133, 134, 135, 142, "…", 622, 636, 649, 652, 668], "ζ = 1/4*": [34, 35, 50, 73, 76, 81, 82, 86, 93, 101, 108, 121, 125, 127, 131, "…", 623, 636, 649, 653, 666], "ζ = 1/2": [62, 62, 63, 63, 73, 74, 87, 88, 101, 101, 115, 116, 120, 120, 130, 130, 162, "…", 623, 638, 646, 657, 663]}, "(0, ζ, 0)": {"ζ = 0": [0, 0, 0, 72, 78, 79, 79, 86, 95, 97, 120, 124, 126, 130, 133, 134, 136, "…", 631, 647, 651, 666, 668], "ζ = 1/4*": [29, 33, 58, 68, 77, 80, 82, 89, 90, 98, 108, 123, 127, 131, 132, "…", 631, 644, 646, 673, 678], "ζ = 1/2": [51, 51, 61, 61, 83, 83, 85, 85, 101, 101, 107, 107, 126, 126, 130, 130, 163, 163, 166, 166, 175, 175, 191, 191, 201, 201, 229, 229, 233, 233, "…", 602, 602, 612, 612, 628, 628, 643, 643, 682, 682]}, "(0, 0, ζ)": {"ζ = 0": [0, 0, 0, 67, 78, 79, 79, 86, 95, 95, 97, 120, 126, 130, 133, 136, 142, "…", 636, 649, 651, 655, 668], "ζ = 1/4*": [42, 45, 73, 78, 79, 80, 85, 89, 93, 102, 103, 112, 121, 124, 135, "…", 630, 630, 643, 645, 657, 670], "ζ = 1/2": [57, 64, 76, 78, 82, 84, 90, 96, 106, 109, 111, 117, 120, 123, 139, "…", 634, 638, 642, 648, 682]}}, "density_of_states": {"bin_width_cm-1": 40, "percent_of_modes": [0, 5, 8, 5, 7, 7, 5, 8, 5, 4, 7, 9, 8, 7, 5, 6, 4, 0]}, "mean_frequency_cm-1": 358, "mean_frequency_by_element_cm-1": {"Bi": 102, "Mn": 309, "O": 429}, "debye_temperature_of_the_mean_frequency_K": 687, "widest_gap_cm-1": 0, "zero_point_energy_meV_per_atom": 66.6, "vibrational_free_energy_meV_per_atom": {"50 K": 66, "100 K": 65, "200 K": 56, "298 K": 40, "600 K": -45, "1000 K": -213}, "vibrational_entropy_J_per_K_mol_atoms": {"50 K": 1.3, "100 K": 4.6, "200 K": 12.2, "298 K": 19.0, "600 K": 34.0, "1000 K": 46.1}, "isochoric_heat_capacity_J_per_K_mol_atoms": {"50 K": 2.8, "100 K": 7.3, "200 K": 14.8, "298 K": 19.0, "600 K": 23.2, "1000 K": 24.3}, "isochoric_specific_heat_at_298_K_J_per_g_K": 0.382, "mean_on_site_force_constant_N_per_m": {"Bi": 165, "Mn": 377, "O": 194}, "rms_displacement_along_one_axis_at_298_K_Å": {"Bi": 0.071, "Mn": 0.061, "O": 0.078}, "rms_displacement_along_one_axis_at_0_K_Å": {"Bi": 0.03, "Mn": 0.036, "O": 0.055}, "rms_displacement_by_axis_at_298_K_Å": {"Bi": {"a": 0.074, "b": 0.069, "c": 0.071}, "Mn": {"a": 0.068, "b": 0.058, "c": 0.056}, "O": {"a": 0.088, "b": 0.075, "c": 0.071}}}, "structure": {"cell": {"a": 7.562, "b": 8.555, "c": 5.785}, "sites": [["Bi", "4g", 0.158, 0.3348, 0], ["Mn", "4e", 0, 0, 0.259], ["Mn", "4h", 0.0927, 0.6503, 0.5], ["O", "4f", 0, 0.5, 0.2859], ["O", "4g", 0.1543, 0.0561, 0], ["O", "4h", 0.1448, 0.0727, 0.5], ["O", "8i", 0.1128, 0.8004, 0.2531]], "relaxed_in": "r²SCAN+U (U = 1.7 eV on Mn)", "starting_structure": "a measured one from the Crystallography Open Database"}, "ground_state": {"method": "r²SCAN+U", "program": "dft", "energy_above_hull_meV_per_atom": 0, "magnetic_order": "antiferromagnetic"}, "notes_on_the_results": {"notes": ["The optical frequencies at Γ are without the shift of the longitudinal modes, which takes none above the highest.", "The zone's boundary is listed only where a wave doubles the cell. The softest mode there has 68% of its kinetic energy on Bi, 18% on Mn and 14% on O, and moves the atoms mostly along a. Bi moves furthest.", "The spectrum has no gap wider than 6 cm⁻¹.", "The forces are those of its calculated antiferromagnetic order at 0 K.", "The remaining notes are on the crystal's structure and ground state.", "An atom of Mn has a shortest bond of 1.88 Å, against 1.73 in the starting structure. So it may have ended in a higher spin state than the real crystal's, and then the structure, moments and gap aren't the real one's."]}, "run_times": {"this_property": ["r²SCAN+U single point, 237 runs (spin-polarised): from 59 s (64 atoms, 32 k-points) to 5.6 min (128 atoms, 16 k-points) on 16 vCPUs (AMD EPYC), summing to 14 h.", "PBEsol+U single point, 2 runs (64 atoms, 12 k-points, spin-polarised): 61 to 81 s each on 4 vCPUs (Intel Xeon).", "PBEsol+U single point (64 atoms, 60 k-points, spin-polarised): 39 s on 16 vCPUs (AMD EPYC).", "PBEsol+U search for the lowest filling of the orbitals (64 atoms, 4 k-points, spin-polarised, light settings): 61 s on 4 vCPUs (Intel Xeon).", "PBEsol+U relaxation (64 atoms, 12 k-points, spin-polarised, 6 steps): 46 s on 16 vCPUs (Intel Xeon).", "PBEsol+U single point with band energies, 3 runs (64 atoms, 60 k-points, spin-polarised): from 1.7 min (bands at 27 k-points) to 3.3 min (bands at 81 k-points) on 16 vCPUs (AMD EPYC), summing to 8.2 min.", "PBEsol+U DFPT permittivity and Born charges with their ground state (64 atoms, 36 k-points, further k-points of its own for the field's response, spin-polarised): 4.6 min on 16 vCPUs (AMD EPYC).", "phonopy, phonon spectrum and thermal properties from given force constants (32 atoms): 9 s on 4 vCPUs (AMD EPYC).", "phonopy, phonon density of states from given force constants (32 atoms): 4 s on 4 vCPUs (AMD EPYC).", "phonopy, phonon dispersion from given force constants (32 atoms): 1 s on 4 vCPUs (AMD EPYC).", "Together these used 222 vCPU-hours."]}}